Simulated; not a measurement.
{"material": "amorphous Si₅₆Ca₄₄ oxide", "family": "silicate glasses and oxynitrides", "design": {"base": "Si", "second": "Ca", "second_percent": 44, "third": null, "third_percent": 0, "fourth": null, "fourth_percent": 0, "nitrogen": 0}, "nominal_atomic_percent": {"Ca": 17.19, "O": 60.94, "Si": 21.88}, "method": "The learned potential PET-MAD-S 1.6 cooled 6 melts of about 100 atoms (starting temperature 3600 to 4000 K) at 79 to 88 K/ps, with its pressure corrected to DFT's, to 45% of their starting temperature, and then to 300 K in a few ps. r²SCAN+rVV10 then relaxed each glass's atoms and volume at 0 K. Springs kept the hot anions from pairing. So fast a quench leaves more disorder than a real glass has, and the composition may really crystallise or unmix. VASP then calculated the cells in r²SCAN+rVV10 at one k-point, without spin. A cell counts as relaxed if no force is over 0.15 eV/Å. A learned potential proposes how the ions follow a strain or a field, and directions in which it slides are pinned. That can leave one cell's modulus a fifth too high. The moduli are Voigt's averages, an upper bound. Neighbours are counted within 1.32 times the cation's usual distance to its three nearest anions, and their means are over the cations. The mean bond length averages each kind of bond's median. The formation energy is from the elements' crystals and molecules, whose runs had their own cutoff and k-meshes, with no correction. The electrons' responses are plain r²SCAN's. The spectrum is of independent electrons on a finer mesh, with the empty bands raised by HSE06's shift. Tauc's line is fitted where α is 30,000 to 200,000 per cm, and no gap is given where it ends well below the cells' lowest transitions. The index is at 633 nm, from ε∞ in a finite field, with that spectrum's dispersion.", "check_against_measurements": {"summary": "Against measurements on dense films and bulk glasses of oxides and oxynitrides, this method's mean error, and its root-mean-square error in a change, were: density 1% low and 5% (45 cases); Young's modulus 18% low and 21% (29 cases); index 1% high and 3% (34 cases); dielectric constant κ 3% low and 37% (76 cases); Tauc gap 13% low and 23% (31 cases, and 1 with no value). Over amorphous materials of all sorts, they were 1% high and 2% for 50 bond lengths, and 1% high and 13% for 53 coordination numbers. No formation energy or thermal conductivity was compared.", "properties": {"density": {"bar": "met", "least_change_taken_as_resolved": "12%"}, "Young's modulus": {"bar": "missed, with an error in a change of 21% (23% among films), against a bar of 11% and 64% for predicting no change", "least_change_taken_as_resolved": "26%"}, "refractive index": {"bar": "missed, with an error in a change of 4.1% among films, against a bar of 3.5% and 19% for predicting no change", "least_change_taken_as_resolved": "7%"}, "dielectric constant κ": {"bar": "missed, with an error in a change of 37% (45% among films), against a bar of 15% and 90% for predicting no change", "least_change_taken_as_resolved": "57%"}, "Tauc gap": {"bar": "missed, with an error in a change of 23%, against a bar of 9% and 39% for predicting no change", "least_change_taken_as_resolved": "26%"}, "mean bond length": {"bar": "missed, with an error in a change of 2.7% among films, against a bar of 2% and 22% for predicting no change", "least_change_taken_as_resolved": "4%"}, "mean coordination number": {"bar": "missed, with an error in a change of 13% (15% among films), against a bar of 10% and 69% for predicting no change", "least_change_taken_as_resolved": "17%"}}}, "density_g_per_cm3": {"mean": 2.676, "standard_error": 0.045, "cells": 6}, "youngs_modulus_gpa": {"mean": 63.215, "standard_error": 5.129, "cells": 6}, "refractive_index": {"mean": 1.601, "standard_error": 0.013, "cells": 4}, "static_dielectric_constant": {"mean": 7.508, "standard_error": 0.351, "cells": 4}, "tauc_gap_ev": {"mean": 6.341, "standard_error": 0.069, "cells": 4}, "mean_coordination": {"mean": 4.877, "standard_error": 0.059, "cells": 6}, "mean_bond_length_angstrom": {"mean": 2.03, "standard_error": 0.01, "cells": 6}, "formation_energy_ev_per_atom": {"mean": -3.165, "standard_error": 0.004, "cells": 6}, "reuss_lower_bound_on_youngs_modulus_gpa": 48.278, "neighbours": {"Ca": {"O": {"number": 5.99, "median_distance_angstrom": 2.373}}, "O": {"Ca": {"number": 1.681, "median_distance_angstrom": 2.373}, "Si": {"number": 1.441, "median_distance_angstrom": 1.63}}, "Si": {"O": {"number": 4.008, "median_distance_angstrom": 1.63}}}, "spectrum": {"note": "Near and below the gap it includes the defect states that so fast a quench leaves.", "photon_energy_ev": [5.3, 5.8, 6.3, 6.8, 7.3, 7.8, 8.3, 8.8, 9.3], "epsilon_2": [0.001, 0.008, 0.034, 0.103, 0.238, 0.485, 0.866, 1.414, 1.929]}, "notes_on_the_results": {"remarks": ["HSE06's highest filled and lowest empty levels at Γ, which may be a defect's, lie 4.81, 5.71, 5.38, 5.60 eV apart in the cells. It puts the six levels on each side of the gap 1.15 eV further apart, on average, than r²SCAN does.", "Tauc's line is fitted to the cells' mean r²SCAN spectrum of independent electrons, raised by that much, where α is 30,000 to 200,000 cm⁻¹. α first reaches 10,000 cm⁻¹ at 6.50 eV and 100,000 cm⁻¹ at 7.80 eV.", "The cells' own indices are 1.566, 1.601, 1.603, 1.632, and those cells' mean density is 2.657 g/cm³."]}, "run_times": ["melt and quench on the learned potential PET-MAD-S 1.6 (with VASP's single points, to correct its pressure), 6 runs (100 to 102 atoms): 4,630 to 7,564 s each on 4 vCPUs (AMD EPYC).", "r²SCAN+rVV10 relaxation in VASP, 6 runs (100 to 102 atoms): 299 to 1,142 s each on 16 vCPUs (AMD EPYC, Intel Xeon).", "r²SCAN response to a field in VASP, 4 runs (100 to 102 atoms): 1,218 to 2,420 s each on 16 vCPUs (AMD EPYC, Intel Xeon).", "r²SCAN response to a field in VASP (again, by damped steps, as the Born charges had missed their sum rule) (100 atoms): 3,008 s on 16 vCPUs (AMD EPYC).", "r²SCAN+rVV10 force constants in VASP, 4 runs (100 to 102 atoms): 552 to 771 s each on 16 vCPUs (AMD EPYC).", "r²SCAN+rVV10 elastic constants in VASP, 6 runs (100 to 102 atoms): 753 to 1,132 s each on 16 vCPUs (AMD EPYC, Intel Xeon).", "HSE06 levels in VASP, 4 runs (100 to 102 atoms): 181 to 348 s each on 16 vCPUs (AMD EPYC, Intel Xeon).", "r²SCAN optical spectrum in VASP, 4 runs (100 to 102 atoms): 513 to 734 s each on 16 vCPUs (AMD EPYC)."]}